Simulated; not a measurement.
{"formula": "Ca2(O2)Br3", "space_group": "C2/m", "property": "Bader charges", "method": {"name": "r²SCAN+rVV10, with Bader's analysis of the density", "program": "our DFT code", "known_error": "In our tests on over 100 crystals, our DFT code's and VASP's mean charges of an element differed by 0.01 e in the median, and by about 0.3 e at most, in perchlorates, where our DFT code's match a calculation with all the electrons."}, "notes": ["A Bader charge is not an oxidation state: in a salt it's usually smaller, and in an alloy it also counts how the atoms share the space.", "Our own script averages the atoms' charges, and gives any maximum of the density on a bond between two like atoms of a non-metal or metalloid to those atoms.", "The remaining notes are on the crystal's structure and ground state.", "Where the moments lie on non-metals, the gap in r²SCAN+rVV10 can be far narrower than a hybrid functional's.", "r²SCAN+rVV10 can choose the wrong magnetic order, or give one to a crystal that really has none."], "values": {"mean_charges_e": {"Ca": 1.59, "O": -0.41, "Br": -0.78}, "mean_basin_volumes_Å3": {"Ca": 13.4, "O": 14.4, "Br": 36.1}}, "structure": {"cell": {"a": 12.901, "b": 4.291, "c": 5.929, "beta": 93.4}, "sites": [["Ca", "4i", 0.3739, 0, 0.7276], ["O", "4g", 0, 0.3437, 0], ["Br", "2c", 0, 0, 0.5], ["Br", "4i", 0.2758, 0, 0.2475]], "relaxed_in": "r²SCAN+rVV10", "starting_structure": "a calculated one from the Alexandria database"}, "ground_state": {"method": "r²SCAN+rVV10", "program": "our DFT code", "energy_above_hull_meV_per_atom": 53, "magnetic_order": "antiferromagnetic"}, "notes_on_the_results": {"notes": ["The remaining notes are on the crystal's structure and ground state.", "The crystal's relaxation began in space group P-1 with 7 atoms in the primitive cell, and ended within 0.03 Å of the higher symmetry of space group C2/m."]}, "run_times": {"this_property": ["Our DFT code, r²SCAN+rVV10 single point with Bader charges (14 atoms, 140 k-points, spin-polarised): 50 s on 16 vCPUs (Intel Xeon)."]}}